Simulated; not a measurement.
{"formula": "C16H10Br2O3", "space_group": "P-1", "property": "spin–orbit splittings at the band edges", "method": {"name": "r²SCAN with spin–orbit coupling", "program": "dft", "known_error": "In our tests on 11 semiconductors with no atom heavier than tellurium, r²SCAN's split-off energies were typically 5% under the measured ones (in Carrier and Wei, arXiv:cond-mat/0403409), while its gaps are usually too narrow, and its spin splittings have had only one test against measurement (Sakano et al., arXiv:1205.3005)."}, "notes": ["The bands, and so the gap, were made self-consistent with spin–orbit coupling, with no atom moved.", "The crystal has an inversion, which with time reversal keeps every level twofold, so no band's spins are split.", "Coordinates of k are in the reciprocal axes of the conventional cell.", "The remaining notes are on the crystal's structure and ground state.", "In a crystal of molecules, the gap in r²SCAN+rVV10 was typically 35 to 45% narrower than by G₀W₀ in our tests."], "structure": {"cell": {"a": 8.013, "b": 8.916, "c": 11.33, "alpha": 76.31, "beta": 75.23, "gamma": 71.15}, "sites": [["C", "2i", 0.0473, 0.1793, 0.0189], ["C", "2i", 0.0235, 0.6396, 0.8369], ["C", "2i", 0.0877, 0.2248, 0.1152], ["C", "2i", 0.0749, 0.273, 0.6176], ["C", "2i", 0.1032, 0.7278, 0.0314], ["C", "2i", 0.1757, 0.0046, 0.5582], ["C", "2i", 0.1857, 0.1629, 0.5309], ["C", "2i", 0.1775, 0.5469, 0.8846], ["C", "2i", 0.2137, 0.5913, 0.9843], ["C", "2i", 0.2839, 0.8976, 0.4802], ["C", "2i", 0.3006, 0.215, 0.4253], ["C", "2i", 0.2938, 0.4124, 0.8259], ["C", "2i", 0.4051, 0.1073, 0.3473], ["C", "2i", 0.399, 0.9475, 0.3737], ["C", "2i", 0.4267, 0.8026, 0.2199], ["C", "2i", 0.4578, 0.3235, 0.8476], ["H", "2i", 0.0207, 0.7772, 0.3071], ["H", "2i", -0.0062, 0.6035, 0.7613], ["H", "2i", 0.0856, 0.9657, 0.6406], ["H", "2i", 0.134, 0.0724, 0.9822], ["H", "2i", 0.1348, 0.763, 0.1065], ["H", "2i", 0.2055, 0.1533, 0.153], ["H", "2i", 0.244, 0.3864, 0.7547], ["H", "2i", 0.3058, 0.3386, 0.4058], ["H", "2i", 0.3279, 0.5171, 0.0258], ["H", "2i", 0.518, 0.3442, 0.9155], ["O", "2i", 0.0859, 0.4077, 0.6105], ["O", "2i", 0.2715, 0.8722, 0.2127], ["O", "2i", 0.4907, 0.1588, 0.7018], ["Br", "2i", 0.2769, 0.6818, 0.5177], ["Br", "2i", 0.4388, 0.8245, 0.7968]], "relaxed_in": "r²SCAN+rVV10", "starting_structure": "a measured one from the Crystallography Open Database"}, "values": {"r²SCAN_gap_without_the_coupling_eV": 2.71, "r²SCAN_gap_with_the_coupling_eV": 2.71, "valence_top_at": "near k = (0.4, −0.04, 0.04)", "conduction_bottom_at": "zone-boundary point k = (0, 0.5, 0)", "valence_spin_splitting_meV": 0, "valence_spin_splitting_coefficient_α_eV_Å": 0, "conduction_spin_splitting_meV": 0, "conduction_spin_splitting_coefficient_α_eV_Å": 0}, "ground_state": {"method": "r²SCAN+rVV10", "program": "dft", "energy_above_hull_meV_per_atom": 283, "magnetic_order": "none"}, "notes_on_the_results": {"notes": ["Without the coupling, neither edge is a threefold level that lies clear of the other bands, so no split-off energy is given.", "The remaining notes are on the crystal's structure and ground state.", "Its volume ends 6% smaller than in the measured structure from which it began. The calculation leaves out thermal and zero-point expansion."]}, "run_times": {"this_property": ["r²SCAN single point, 2 runs (62 atoms): 16 s (18 k-points) and 17 s (60 k-points) on 16 vCPUs.", "r²SCAN single point with band energies, 2 runs (62 atoms, 18 k-points): 40 s (bands at 69 k-points) and 52 s (bands at 54 k-points) on 16 vCPUs (Intel Xeon).", "r²SCAN+SOC single point with band energies (62 atoms, 18 k-points, with a search for the band edges over many further k-points): 72 s on 16 vCPUs (Intel Xeon).", "Together these used 53 vCPU-minutes."]}}